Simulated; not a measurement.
{"formula": "Ca6Sb3P", "space_group": "P2_1/c", "property": "effective masses", "method": {"name": "r²SCAN+rVV10 without spin–orbit coupling or phonons, as the bare bands' conductivity masses, averaged over each edge's carriers at 300 K", "program": "The DFT code and BoltzTraP2 26.3.1", "known_error": "In our tests against HSE06 with spin–orbit coupling, r²SCAN's mean masses were 8% off for the electrons of 12 semiconductors and 13% off for the holes of nine, which were mostly too light."}, "notes": ["A carrier's mass is the harmonic mean over directions.", "The distance to the next band is the least at one k-point, among the states within 0.1 eV of the edge.", "Spin–orbit coupling on its heavy atoms can change the masses markedly.", "The remaining notes are on the crystal's structure and ground state.", "The gap in r²SCAN+rVV10 is typically 20 to 30% too narrow, by our tests."], "values": {"electron_mass_mₑ": 0.98, "electron_masses_by_direction_mₑ": {"along b": 0.89, "at 2° from a": 0.97, "at 2° from the normal to the ab plane": 1.1}, "electron_density_of_states_mass_mₑ": 0.93, "effective_density_of_conduction_states_at_300_K_per_cm3": 2.2e+19, "conduction_bottom_at": "Γ", "distance_to_the_next_conduction_band_eV": 0.18, "hole_mass_mₑ": 1.1, "hole_masses_by_direction_mₑ": {"at 17° from c": 0.59, "along b": 1.4, "at 17° from the normal to the bc plane": 2.9}, "hole_density_of_states_mass_mₑ": 1.1, "effective_density_of_valence_states_at_300_K_per_cm3": 3e+19, "valence_top_at": "Γ", "distance_to_the_next_valence_band_eV": 0.04}, "structure": {"cell": {"a": 7.567, "b": 8.06, "c": 13.065, "beta": 124.88}, "sites": [["Ca", "4e", 0.1358, 0.1812, 0.4381], ["Ca", "4e", 0.2479, 0.7037, 0.4268], ["Ca", "4e", 0.3985, 0.0689, 0.2601], ["Sb", "2a", 0, 0, 0], ["Sb", "4e", 0.2233, 0.0739, 0.7468], ["P", "2d", 0.5, 0, 0.5]], "relaxed_in": "r²SCAN+rVV10", "starting_structure": "a calculated one from the Alexandria database"}, "ground_state": {"method": "r²SCAN+rVV10", "program": "dft", "energy_above_hull_meV_per_atom": 63, "magnetic_order": "none"}, "run_times": {"this_property": ["r²SCAN+rVV10 single point with band energies, 6 runs (20 atoms, 18 k-points): from 12 s (bands at 32 k-points) to 67 s (bands at 320 k-points) on 16 vCPUs (AMD EPYC), summing to 3.8 min.", "BoltzTraP2, band interpolation and Boltzmann transport (20 atoms, 10 bands, 517 irreducible k-points): 16 s on 4 vCPUs (AMD EPYC).", "Together these used 61 vCPU-minutes."]}}